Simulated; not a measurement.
{"formula": "Ba6Mg7F26", "space_group": "Immm", "property": "surface energy and band edges", "of": {"face": "(0 0 1)", "termination": "Mg, with 4 F at 0.32 Å and 3 Ba at 1.96 Å beneath it as cut"}, "method": {"name": "r²SCAN on a slab, with HSE06 for the band edges that are marked so", "program": "dft", "known_error": "In our tests on ten faces, ionisation energies were on average 0.4 eV off in HSE06 and 0.8 in r²SCAN, and up to 1.1 and 1.7 too low (MgO), and seven faces' affinities 0.3 and 0.4 eV off on average, and up to 0.9 and 1.2; the surface energy is untested."}, "notes": ["The band edges are the crystal's own, and leave out the face's states in the gap.", "The cut isn't flat, but goes round some atoms.", "The cut breaks 11.3 Ba–F (2.60 Å) and 2.8 Mg–F (1.98 Å) bonds per nm², for the two new faces together.", "The slab is bare and stoichiometric. A learned potential (PET-OMat) chose its cut and starting positions, from which r²SCAN relaxed it, with its middle held. A reconstruction may have been missed.", "The remaining notes are on the crystal's structure and ground state.", "The gap of a halide in r²SCAN is typically 25 to 35% too narrow, by our tests."], "caution": "Some of these results are doubtful; see the notes after them.", "structure": {"cell": {"a": 5.834, "b": 12.132, "c": 15.038}, "sites": [["Ba", "4i", 0, 0, 0.1468], ["Ba", "8l", 0, 0.2395, 0.351], ["Mg", "2b", 0, 0.5, 0.5], ["Mg", "4f", 0.2532, 0.5, 0], ["Mg", "4g", 0, 0.2323, 0], ["Mg", "4j", 0.5, 0, 0.2789], ["F", "4i", 0, 0, 0.4113], ["F", "4j", 0.5, 0, 0.1303], ["F", "4j", 0.5, 0, 0.4108], ["F", "8l", 0, 0.2193, 0.1274], ["F", "8n", 0.2507, 0.1123, 0], ["F", "8n", 0.2562, 0.3367, 0], ["F", "16o", 0.2322, 0.3865, 0.2421]], "relaxed_in": "r²SCAN", "starting_structure": "a calculated one from the Materials Project", "slab": {"atoms": 117, "thickness_A": 22.6, "surface_cell": {"a": 5.83, "b": 12.13, "gamma": 90.0}}}, "values": {"surface_energy_J_per_m2": 0.69, "ionisation_energy_eV": 8.28, "electron_affinity_eV": 0.21, "ionisation_energy_hse06_eV": 9.35, "electron_affinity_hse06_eV": 0.03, "gap_at_face_eV": 7.17, "filled_surface_states_above_valence_top_eV": 0.19, "empty_surface_states_below_conduction_bottom_eV": 0.7, "tensile_surface_stress_averaged_over_directions_N_per_m": 0.4, "outer_atoms_move_out_from_slab_middle_A": {"Mg": -0.24}}, "ground_state": {"method": "r²SCAN", "program": "dft", "energy_above_hull_meV_per_atom": 1, "magnetic_order": "none"}, "notes_on_the_results": {"notes": ["The lowest of the face's empty states lies only 0.92 eV under the vacuum level, and so may reach well outside the face.", "The gap is wider than any in our tests, so the band edges may be off by more than in those."]}, "run_times": {"this_property": ["The learned potential PET-OMat, first guess at the structure, which DFT may not use (39 atoms): 9 s on 4 vCPUs (Intel Xeon).", "The learned potential PET-OMat, screening and relaxations of candidate slabs, 4 runs: from 3.0 min (at most 128 atoms, 1 face) to 8.1 min (at most 128 atoms, 10 faces) on 16 vCPUs, summing to 22 min.", "r²SCAN relaxation in a fixed cell, 3 runs (cell with vacuum): from 31 s (78 atoms, 6 k-points, 5 steps) to 3.0 min (156 atoms, 2 k-points, 5 steps) on 16 vCPUs, summing to 5.2 min.", "r²SCAN relaxation in a fixed cell (78 atoms, 9 k-points, cell with vacuum, 6 steps): 6 s on one H100 GPU.", "r²SCAN single point, 2 runs (156 atoms, 4 k-points, cell with vacuum): 80 to 83 s each on 16 vCPUs (AMD EPYC).", "r²SCAN single point, 5 runs: from 24 s (39 atoms, 32 k-points) to 1.8 min (78 atoms, 8 k-points, cell with vacuum) on 4 vCPUs, summing to 5.0 min.", "r²SCAN relaxation in a fixed cell, 6 runs (cell with vacuum): from 39 s (117 atoms, 6 k-points, 4 steps) to 2.7 min (234 atoms, 2 k-points, 8 steps) on 16 vCPUs (AMD EPYC), summing to 11 min.", "r²SCAN single point, 12 runs (cell with vacuum): from 30 s (78 atoms, 6 k-points) to 2.5 min (234 atoms, 4 k-points) on 16 vCPUs (AMD EPYC), summing to 15 min.", "r²SCAN single point (78 atoms, 3 k-points, cell with vacuum): 43 s on 4 vCPUs (AMD EPYC).", "r²SCAN single point with band energies, 5 runs (cell with vacuum): from 2.0 min (117 atoms, 8 k-points, bands at 18 k-points) to 9.7 min (234 atoms, 4 k-points, bands at 14 k-points) on 16 vCPUs (AMD EPYC), summing to 28 min.", "r²SCAN single point with band energies, 2 runs (39 atoms, bands at 1 k-point): 20 s (16 k-points) and 30 s (24 k-points) on 4 vCPUs (AMD EPYC).", "HSE06 single point with band energies (39 atoms, 16 k-points, bands at 1 k-point): 52 s on 16 vCPUs (Intel Xeon).", "HSE06 single point, 5 runs (cell with vacuum): from 80 s (78 atoms, 3 k-points) to 6.1 min (156 atoms, 2 k-points) on 16 vCPUs (AMD EPYC), summing to 18 min.", "Together these used 28 vCPU-hours and 6 s of an H100.", "These runs were for 5 cuts of its faces together."]}}